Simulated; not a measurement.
{"formula": "SbXe2F9", "space_group": "Cc", "property": "refractive index and optical absorption", "method": {"name": "r²SCAN+rVV10 by independent particles, moved to HSE06's gap, without excitons, local fields, phonons or spin–orbit coupling", "program": "dft", "known_error": "In our tests on three crystals of molecules or rare-gas atoms the refractive index was 6 to 9% too high, partly because their relaxed cells are denser than the measured ones."}, "notes": ["If p, d or f levels of Sb and Xe form a band edge, spin–orbit coupling mixes them, which can brighten a weak or forbidden transition, though not one that parity forbids.", "The onsets rest on HSE06's gap, which is too narrow in such crystals, and leave out excitons, which lower a real edge and so take back much of that error, or reverse it. In our two tests, that gap lay 0.3 and 0.4 eV above the measured edge of absorption.", "The remaining notes are on the crystal's structure and ground state.", "In a crystal of molecules, the gap in r²SCAN+rVV10 was typically 35 to 45% narrower than by G₀W₀ in our tests.", "With spin–orbit coupling a gap in r²SCAN+rVV10 is usually too narrow, so it needn't be nearer the real one than the gap without."], "caution": "Some of these results are doubtful; see the notes after them.", "structure": {"cell": {"a": 14.197, "b": 8.089, "c": 9.732, "beta": 130.21}, "sites": [["Sb", "4a", 0, 0.1249, 0], ["Xe", "4a", 0.1724, 0.4174, 0.5299], ["Xe", "4a", 0.3054, 0.0954, 0.9556], ["F", "4a", 0.0349, 0.1041, 0.5516], ["F", "4a", 0.0674, 0.1642, 0.2399], ["F", "4a", 0.0891, 0.461, 0.8068], ["F", "4a", 0.1602, 0.158, 0.0769], ["F", "4a", 0.2825, 0.2935, 0.7877], ["F", "4a", 0.3354, 0.0796, 0.6153], ["F", "4a", 0.3404, 0.3989, 0.4255], ["F", "4a", 0.4355, 0.4099, 0.2613], ["F", "4a", 0.4691, 0.1453, 0.4492]], "relaxed_in": "r²SCAN+rVV10", "starting_structure": "a calculated one from the Materials Project"}, "values": {"refractive_index_at_long_wavelengths": 1.61, "electronic_permittivity": 2.58, "refractive_index_at_589_nm": 1.63, "refractive_index_at_589_nm_by_polarisation": {"at 13° from a": 1.48, "along b": 1.66, "at 27° from c": 1.75}, "birefringence_at_long_wavelengths": 0.239, "birefringence_at_589_nm": 0.265, "abbe_number": 30, "onset_of_direct_absorption_at_1_per_μm_eV": 4.11, "onset_above_band_gap_eV": 0.17, "onset_of_direct_absorption_at_10_per_μm_eV": 4.39, "direct_absorption_at_589_nm_per_μm": 0, "efficiency_of_an_ideal_solar_cell_0.5_μm_thick_by_direct_absorption_percent": 0.0}, "ground_state": {"method": "r²SCAN+rVV10", "program": "dft", "energy_above_hull_meV_per_atom": 0, "magnetic_order": "none"}, "notes_on_the_results": {"notes": ["Every transition is moved up by 1.25 eV, which makes the least direct gap 3.95 eV, as in HSE06. That is also its band gap, to within 0.02 eV.", "The transition across r²SCAN+rVV10's least direct gap, at Γ, is forbidden or nearly so: its Kane energy 2|p|²/m is under 0.01 eV. The first transition at that point whose mean Kane energy is 1 eV or more lies 2.50 eV higher.", "The polarisations' onsets lie close together: their spread, from where one reaches 1 per μm to where all do, is 0.07 eV.", "Up to 11 eV, the mean ε₂, smoothed by 0.1 eV, has 6 peaks, of which the lowest in energy and the most prominent are 0.76 at 4.5 eV, 6.3 at 6.8 eV, 1.1 at 9.3 eV and 1.0 at 10.8 eV.", "Spin–orbit coupling, which is left out, narrows the least direct gap by 0.17 eV, and may move the onsets by as much."]}, "run_times": {"this_property": ["HSE06 single point with band energies (24 atoms, 3×3×3 k-mesh, bands at 6 k-points): 77 s on 16 vCPUs (Intel Xeon).", "r²SCAN+rVV10 single point with independent-particle optics (24 atoms, 45 k-points, 179 bands, k·p interpolation between the k-points): 40 s on 16 vCPUs (Intel Xeon).", "r²SCAN+rVV10 single point with independent-particle optics (24 atoms, 45 k-points, 1 k-point for the optics, 42 empty bands): 59 s on 16 vCPUs (Intel Xeon).", "Together these used 47 vCPU-minutes."]}}